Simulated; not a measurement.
{"formula": "Ba2AgIn", "space_group": "P4/mmm", "property": "relaxed structure and formation energy", "method": {"name": "r²SCAN", "program": "dft", "known_error": "On alloys and other crystals with few anions or none in our tests, it missed measured formation enthalpies by 0.05 eV per atom and volumes by 1.5% on average. Its competing phases and elements may have used any of our builds. Put on one zero, their energies agreed within 0.13 meV per atom in nine of ten, but about one magnetic run in fifty ended in another state."}, "notes": ["A learned potential took the relaxation's first steps, and DFT finished it. No distortion of lower symmetry was looked for, except any that an order of spins or orbitals brings, so the crystal may be unstable against one.", "The hull is built from a list of measured and predicted phases of these elements, in the same method. Most of those were relaxed by a learned potential and then loosely by DFT, which in a few left the potential's cell as it was.", "In our tests the cohesive energies of 22 transition metals missed by 0.4 eV per atom on average, and a compound carries its elements' errors in proportion.", "The states at the Fermi level are averaged over about 0.1 eV.", "The formation energy is relative to bcc Ba, fcc Ag and tetragonal In."], "caution": "Some of these results are doubtful; see the notes after them.", "structure": {"cell": {"a": 6.019, "c": 4.04}, "sites": [["Ba", "2e", 0, 0.5, 0.5], ["Ag", "1a", 0, 0, 0], ["In", "1c", 0.5, 0.5, 0]], "relaxed_in": "r²SCAN", "before_relaxation": {"source": "a calculated one from the Alexandria database", "space_group": "P4/mmm", "cell": {"a": 6.048, "c": 4.08}, "sites": [["Ba", "2e", 0, 0.5, 0.5], ["Ag", "1a", 0, 0, 0], ["In", "1c", 0.5, 0.5, 0]]}}, "values": {"formation_energy_eV_per_atom": -0.372, "energy_above_hull_meV_per_atom": 51, "cohesive_energy_eV_per_atom": 2.71, "band_gap_eV": 0.0, "states_at_fermi_level_per_eV_per_atom": 0.57, "unenhanced_sommerfeld_coefficient_mJ_per_K2_per_mol_of_atoms": 1.35, "density_g_per_cm3": 5.64, "volume_Å3_per_atom": 36.59, "magnetic_order": "none", "dimensions_of_bonding": 3, "is_polar": false, "nearest_neighbours_Å": {"Ba–Ag": 3.62, "Ba–In": 3.62}, "neighbours": {"Ba": "4 Ag at 3.62 Å, 4 In at 3.62 Å and 6 Ba (2 at 4.04 and 4 at 4.26 Å)", "Ag": "8 Ba at 3.62 Å", "In": "8 Ba at 3.62 Å"}, "lowest_mixture_of_other_formulas": [{"formula": "BaAg", "space_group": "Pnma", "share_of_atoms": 0.5, "formation_energy_eV_per_atom": -0.267, "structure_is_from": "the Materials Project"}, {"formula": "BaIn", "space_group": "Cmcm", "share_of_atoms": 0.5, "formation_energy_eV_per_atom": -0.579, "structure_is_from": "the Materials Project"}], "energy_above_that_mixture_meV_per_atom": 51}, "notes_on_the_results": {"notes": ["Another structure of this formula, one from Alexandria in space group P2_1/m, lies 20 meV per atom below the crystal. That structure has a formation energy of −0.392 eV per atom and 39.2 Å³ per atom, and is listed with 8 atoms in its primitive cell. On its own mesh of k-points, that structure's gap is zero in r²SCAN.", "No lower state came from starting with parallel or opposed spins."]}, "run_times": {"relaxation_and_ground_state": ["The learned potential PET-MAD, first guess at the structure, which DFT may not use (4 atoms): 8 s on 4 vCPUs (AMD EPYC).", "r²SCAN single point, 8 runs: from 10 s (4 atoms, 192 k-points, light settings) to 33 s (8 atoms, 96 k-points, spin-polarised, light settings) on 4 vCPUs (Intel Xeon), summing to 2.9 min.", "r²SCAN relaxation (4 atoms, 250 k-points, 5 steps): 31 s on 4 vCPUs (Intel Xeon).", "r²SCAN relaxation (4 atoms, 1,408 k-points, 4 steps): 18 s on 16 vCPUs (Intel Xeon).", "r²SCAN single point with band energies (4 atoms, 300 k-points, bands at 163 k-points): 19 s on 4 vCPUs (Intel Xeon).", "Together these used 20 vCPU-minutes."]}}